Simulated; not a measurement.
{"formula": "KCaBr2Cl", "space_group": "Cmcm", "property": "relaxed structure and formation energy", "method": {"name": "r²SCAN+rVV10", "program": "dft"}, "notes": ["A learned potential took the relaxation's first steps, and DFT finished it. No distortion of lower symmetry was looked for, except any that an order of spins or orbitals brings, so the crystal may be unstable against one.", "The hull is built from a list of measured and predicted phases of these elements, in the same method. Most of those were relaxed by a learned potential and then loosely by DFT, which in a few left the potential's cell as it was.", "The formation energy is relative to bcc K, fcc Ca, solid Br₂ and Cl₂ molecules.", "Our list of phases has no other structure of this formula, so none was compared.", "The gap of a halide in r²SCAN+rVV10 is typically 25 to 35% too narrow, by our tests."], "structure": {"cell": {"a": 4.218, "b": 13.89, "c": 10.166}, "sites": [["K", "4c", 0, 0.265, 0.25], ["Ca", "4a", 0, 0, 0], ["Br", "8f", 0, 0.3633, 0.5577], ["Cl", "4c", 0, 0.9309, 0.25]], "relaxed_in": "r²SCAN+rVV10", "before_relaxation": {"source": "a calculated one, made by putting other elements into a structure from the Materials Project or the Crystallography Open Database and relaxing it with the learned potential PET-OMat", "space_group": "Cmcm", "cell": {"a": 4.307, "b": 14.263, "c": 10.326}, "sites": [["K", "4c", 0, 0.268, 0.25], ["Ca", "4a", 0, 0, 0], ["Br", "8f", 0, 0.3662, 0.5567], ["Cl", "4c", 0, 0.932, 0.25]]}}, "values": {"formation_energy_eV_per_atom": -2.356, "energy_above_hull_meV_per_atom": 0, "cohesive_energy_eV_per_atom": 3.84, "band_gap_eV": 5.1, "gap_is_direct": false, "least_direct_gap_eV": 5.28, "density_g_per_cm3": 3.06, "volume_Å3_per_atom": 29.78, "magnetic_order": "none", "dimensions_of_bonding": 3, "is_polar": false, "nearest_neighbours_Å": {"Ca–Cl": 2.72, "Ca–Br": 2.9, "K–Cl": 3.12}, "neighbours": {"K": "2 Cl at 3.12 Å and 6 Br (4 at 3.38 and 2 at 3.41 Å)", "Ca": "2 Cl at 2.72 Å and 4 Br at 2.90 Å [CaCl₂Br₄ octahedron, angles 87 to 93°]", "Br": "2 Ca at 2.90 Å (93° apart) and 3 K (2 at 3.38 and 1 at 3.41 Å)", "Cl": "2 Ca at 2.72 Å (139° apart) and 2 K at 3.12 Å"}, "lowest_mixture_of_other_formulas": [{"formula": "KCaBr3", "space_group": "Cmcm", "share_of_atoms": 0.667, "formation_energy_eV_per_atom": -2.205, "structure_is_from": "the Materials Project"}, {"formula": "KCaCl3", "space_group": "Cmcm", "share_of_atoms": 0.333, "formation_energy_eV_per_atom": -2.634, "structure_is_by_analogy": true}], "energy_above_that_mixture_meV_per_atom": -8}, "notes_on_the_results": {"notes": ["Through its 4 Br and 2 Cl, Ca shares edges with 2 Ca, and corners with 2 Ca (Ca–Cl–Ca 139°). That count leaves out K.", "No moments survive from a start with parallel spins.", "The band gap is indirect, from Γ to the zone-boundary point k = (0, 1, 0). The least direct gap lies at the zone-boundary point k = (0, 1, 0). Here k is in the reciprocal axes of the conventional cell."], "on_the_method": {"known_error": "On compounds with a large volume per atom in our tests, it missed measured formation enthalpies by 0.06 eV per atom and volumes by 1.7% on average. Its competing phases and elements may have used any of our builds. Put on one zero, their energies agreed within 0.13 meV per atom in nine of ten, but about one magnetic run in fifty ended in another state."}}, "run_times": {"relaxation_and_ground_state": ["The learned potential PET-MAD, first guess at the structure, which DFT may not use (10 atoms): 9 s on 4 vCPUs (AMD EPYC).", "r²SCAN+rVV10 single point, 2 runs (10 atoms): 20 s (144 k-points) and 21 s (48 k-points, spin-polarised) on 4 vCPUs (Intel Xeon).", "r²SCAN+rVV10 relaxation (10 atoms, 48 k-points, 5 steps): 8 s on 16 vCPUs (Intel Xeon).", "r²SCAN+rVV10 single point with band energies (10 atoms, 48 k-points, bands at 52 k-points): 33 s on 16 vCPUs (Intel Xeon).", "r²SCAN+rVV10 single point with band energies (10 atoms, 48 k-points, bands at 8 k-points): 6 s on 4 vCPUs (AMD EPYC).", "Together these used 15 vCPU-minutes."]}}